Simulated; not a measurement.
{"formula": "Ba4Au3Ge20", "space_group": "Pm-3n", "property": "sound speeds, the Debye temperature, and rough estimates of the thermal conductivity", "method": {"name": "Christoffel's equation for sound, starting from the crystal as relaxed in MS2", "program": "VASP 6.6.1", "in_general": "The elastic constants, from strained cells in the ground state's own method, give the speeds and the Debye temperature. Cahill's model gives the conductivity of a glass, and Slack's formula a rough one for the crystal, with no scattering calculated and the anharmonicity guessed from Poisson's ratio. In our test on 51 measured crystals, with r²SCAN's elastic constants, Slack's was typically off by a factor of 2.6, either way. The ground state's own program gives the stresses. Our own scripts fit the elastic constants to them, and apply the published formulas."}, "structure": {"cell": {"a": 10.747}, "sites": [["Ba", "2a", 0, 0, 0], ["Ba", "6c", 0.25, 0, 0.5], ["Au", "6d", 0.25, 0.5, 0], ["Ge", "16i", 0.1833, 0.1833, 0.1833], ["Ge", "24k", 0, 0.1171, 0.309]], "relaxed_in": "MS2", "starting_structure": "a calculated one from the Materials Project"}, "values": {"longitudinal_sound_speed_of_a_polycrystal_in_km/s": null, "shear_sound_speed_of_a_polycrystal_in_km/s": null, "Debye_mean_of_the_sound_speeds_in_km/s": null, "highest_sound_speed_in_any_direction_in_km/s": null, "lowest_sound_speed_in_any_direction_in_km/s": null, "acoustic_impedance_of_a_polycrystal_in_MRayl": null, "Debye_temperature_from_the_elastic_constants_in_K": null, "least_lattice_thermal_conductivity_at_300_K_by_Cahill's_model_in_W/(m_K)": null, "lattice_thermal_conductivity_at_300_K_by_Slack's_formula_in_W/(m_K)": null}, "notes_on_the_results": {"notes": ["Sound, from the elastic constants by VASP's MS2: not settled, since a strained cell's calculation failed."]}, "run_times": {"this_calculation": ["The learned potential PET-OMat, finite-difference Hessian to precondition DFT's relaxation (54 atoms): 16 s on 4 vCPUs (Intel Xeon).", "VASP, MS2 relaxation in a fixed cell for the elastic constants, unfinished (54 atoms, 6×6×6 k-mesh): 5.0 h on 32 vCPUs (AMD EPYC).", "Together these used 160 vCPU-hours."]}}